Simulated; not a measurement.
{"formula": "Na4NpSb3Te8", "space_group": "R-3m", "property": "electric field gradients and quadrupole couplings", "method": {"name": "r²SCAN+rVV10", "program": "dft", "known_error": "In our tests on 74 crystals, none a known magnet or with a U, 83 quadrupole couplings lay typically 10% from the measured ones, but small ones can be far off, and in four salts with nearly degenerate d orbitals Fe's Mössbauer splittings were mostly 1.6 to 3 times too large."}, "notes": ["The gradients are for atoms at rest. Vzz is the tensor's principal value of largest size. A coupling is the size of eQVzz/h, for the isotope's tabulated quadrupole moment Q (Stone, IAEA, INDC(NDS)-0833, 2021). A site's number counts its element's sites in the structure's order.", "Spin–orbit coupling is left out, which can move the gradients at and beside Np, Sb and Te. In our tests it moved some heavy elements' by next to nothing, and Bi's in Bi₂Se₃ by over half.", "The gradients are those of the magnetic state, whose order, uneven filling of the orbitals or slight distortion can give a site a gradient or an asymmetry that the structure's symmetry forbids. Where it makes a site's atoms differ, the largest is given. An NQR line leaves out the hyperfine field of that order, which would split it.", "The remaining notes are on the crystal's structure and ground state.", "A partly filled 5f shell has several states in r²SCAN, and a calculation can end in one that is up to 0.1 eV per atom above the lowest, with another gap and another ranking of the magnetic orders.", "The ground state's moments on neptunium are the spins alone, without the orbital moments that spin–orbit coupling brings. The real moments on neptunium, and their order, may be quite different, or they may vanish.", "The ground state's band edges weren't searched for again with spin–orbit coupling, so its gap with that may be too wide. The ground state's two gaps alone don't show whether spin–orbit coupling has inverted the bands.", "With moments on an open 5f shell, the gap in r²SCAN+rVV10 was typically one to two thirds of HSE06's in our tests, both without spin–orbit coupling, which may narrow them.", "With spin–orbit coupling a gap in r²SCAN+rVV10 is usually too narrow, unless the bands are inverted, so it needn't be nearer the real one than the gap without.", "r²SCAN+rVV10 can choose the wrong magnetic order, or give one to a crystal that really has none."], "caution": "Some of these results are doubtful; see the notes after them.", "values": {"sites": {"Na1": {"Vzz_1e21_V_per_m2": -0.109, "asymmetry": 0.01, "isotope": "23Na", "quadrupole_coupling_size_MHz": 0.274, "highest_NQR_line_MHz": 0.137}, "Na2": {"Vzz_1e21_V_per_m2": -0.123, "asymmetry": 0.2, "isotope": "23Na", "quadrupole_coupling_size_MHz": 0.309, "highest_NQR_line_MHz": 0.156}, "Np": {"Vzz_1e21_V_per_m2": null}, "Sb": {"Vzz_1e21_V_per_m2": 2.35, "asymmetry": 0.88, "Vzz_axis": "at right angles to c", "isotope": "121Sb", "quadrupole_coupling_size_MHz": 30.9, "highest_NQR_line_MHz": 8.33}, "Te1": {"Vzz_1e21_V_per_m2": -2.51, "asymmetry": 0.0}, "Te2": {"Vzz_1e21_V_per_m2": -28.1, "asymmetry": 0.06}}}, "structure": {"cell": {"a": 8.828, "c": 22.417}, "sites": [["Na", "3a", 0, 0, 0], ["Na", "9e", 0.5, 0, 0], ["Np", "3b", 0, 0, 0.5], ["Sb", "9d", 0.5, 0, 0.5], ["Te", "6c", 0, 0, 0.2446], ["Te", "18h", 0.1639, 0.8361, 0.0874]], "relaxed_in": "r²SCAN+rVV10", "starting_structure": "a calculated one from the Alexandria database"}, "ground_state": {"method": "r²SCAN+rVV10", "program": "dft", "energy_above_hull_meV_per_atom": 7, "magnetic_order": "antiferromagnetic"}, "notes_on_the_results": {"notes": ["In 10²¹ V/m², Vzz comes out as −2.35 (asymmetry 0.03) at Np. That isn't given as a value, since the f shell may be partly filled, and this calculation can't be relied on for which of its orbitals are filled.", "By Löwdin's projections, Sb's p orbital along the axis of Vzz holds 0.85 electrons, and the two across it 0.87 each on average. These counts move charge from anions to cations, so they compare only between sites with like neighbours, and to about 0.03 electron. In our tests an imbalance of under 0.2 electron followed the gradient poorly.", "Where the asymmetry is near 1, Vzz's sign and axis say little."]}, "run_times": {"this_property": ["r²SCAN+rVV10 single point with electric field gradients (32 atoms, 54 k-points, spin-polarised): 2.5 min on 16 vCPUs (AMD EPYC).", "r²SCAN+rVV10 single point (32 atoms, 54 k-points, spin-polarised): 2.2 min on 16 vCPUs (AMD EPYC).", "Together these used 75 vCPU-minutes."]}}